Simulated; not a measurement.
{"fragment": "OH", "formula": "HO", "covered_by": "Br*, 7 in the cell, or 6.2 a nm²", "face": "Mo(110)", "about": "Part of a network of reactions for the thermal atomic layer deposition of Mo on itself. The slab was cut from the crystal at rev-vdW-DF2's lattice (a = 3.149 Å), and is 6.7 Å thick, with its lowest 50% of atoms held. In rev-vdW-DF2's tests of this slab with Cl, CO and an adatom, a finer k-mesh than the energies' moved an energy of adsorption by up to 0.03 eV (1.5%), a wider cell (where the site was the same) by 0.02 eV (0.8%), and more held layers by 0.02 eV (0.9%), where the percentages are of those energies' mean size. ", "method": "Plane-wave PAW DFT in our DFT code. rev-vdW-DF2 made the structures and vibrations, from starts that learned potentials proposed, and r²SCAN+rVV10, optB88-vdW and RPBE are single points on those structures. optB88-vdW is close kin to rev-vdW-DF2, so their agreement shows little. RPBE has no dispersion, so it binds large fragments too weakly, to the slab and to each other. A star marks what is adsorbed. Energies are electronic, with no zero-point energy unless they say so. PET-MAD ran with D3 dispersion. The slab is Mo64, with its lowest 32 atoms held, in a cell of 1.12 nm² by 22.5 Å, with a dipole correction. Its k-mesh is 2×2 shifted for structures and 3×3 for energies, which are extrapolated from a Gaussian smearing of 0.2 eV. Each energy had a search for lower electronic states. rev-vdW-DF2's also tested for a magnet, and the other methods have spin only where it found one. In a bond or a structure the slab's atoms are marked (s) and the layer's (l), and z is from the slab's highest atom under the layer alone. Atoms count as bonded within 1.22 times the sum of their covalent radii plus 0.1 Å, and hollows of different stacking aren't told apart. Wavenumbers are with the slab held still, so by the reduced mass the stretch of a bond to one of its atoms is too low, by up to about half where that atom is much the lighter. The layer is held still too, so the stretch of a heavy atom's bond to one of its light atoms can be several times too low. The layer's copies are spectators, and whatever the equation names is added to them. Every structure has that same count, which stay whole on the slab but are arranged anew, and its energy is taken against the layer alone, as its own search arranged it, which needn't be the lowest way. What is added can squeeze the spectators into the rest of a small cell, which can cost more than on a wide face at this coverage. Only a metal atom that is added, bare or in a complex, may bond to spectators, and not if one of its ligands is their like. Any other bond to one counts as another species, and so as another step. Whether such a layer would form, or last at a process's temperature, isn't tested here.", "the_layer_alone_in_rev-vdW-DF2": {"copies_by_their_bonds": {"Br to 3 Mo": 6, "Br to 4 Mo": 1}}, "known_errors": ["Against 9 binding energies of H, O and small molecules on Ru, Rh and Ir, derived from measurements, the mean absolute error was 0.33 eV (29% of the mean size) in rev-vdW-DF2, 0.49 (43%) in r²SCAN+rVV10, 0.33 (29%) in optB88-vdW and 0.29 (25%) in RPBE. In rev-vdW-DF2, all of them were too strong. RPBE's error is mostly that of NH₃ and two alkanes, which it binds too weakly or not at all. In rev-vdW-DF2, 7 differences between them of over 0.2 eV (0.61 on average) were 25% off, and 100% had the right sign. So rev-vdW-DF2 missed our pass mark (0.2 eV and 25%, with differences under 50% off and 85% right in sign). Trends between faces are barely tested. No measured case had a halogen, a precursor or a large ligand, or was on Mo or a compound.", "That check is of clean faces. Among spectators only two values were checked, water's binding among O on Ru and CO's barrier to burning among O on Rh (with 0.44 of a layer, against the measured 0.5), and the mean absolute error was 0.18 eV (20% of the mean size) in rev-vdW-DF2, 0.33 (37%) in r²SCAN+rVV10, 0.18 (21%) in optB88-vdW and 0.27 (30%) in RPBE. These are too few for a pass.", "A lower arrangement may exist. A fragment that is no step's reactant has seldom had such a start.", "Of 161 random states and tops on covered faces, a search twice as long from another seed found one lower by over 0.1 eV for 29 (18%), by 1.12 eV at most, and only a higher one for 25. It found one for 1 of the 2 that had none.", "In 14 random cases with no spin in the narrower cells, VASP's r²SCAN+rVV10 gave the saddles' heights over their two ends within 0.008 eV of this program's on average (1.0% of their mean size), and 0.04 eV at worst."], "search": "The learned potential PET-MAD relaxed 72 starts, and then 32 changes to the lowest. Another learned potential relaxed the lowest again. DFT relaxed 5 of the proposed structures.", "reaction": "H2O(g) → OH* + 0.5 H2(g)", "its_energy_eV": {"covered": {"rev-vdW-DF2": -1.18, "r²SCAN+rVV10": -1.3, "optB88-vdW": -1.27, "RPBE": -0.64, "range": "0.66 eV, 60% of their mean size (0.12 eV without RPBE)", "signs": "agree"}, "clean": {"rev-vdW-DF2": -1.41, "r²SCAN+rVV10": -1.56, "optB88-vdW": -1.47, "RPBE": -0.88}}, "rise_from_the_clean_face_eV": {"rev-vdW-DF2": 0.23, "r²SCAN+rVV10": 0.26, "optB88-vdW": 0.2, "RPBE": 0.24, "range": "0.06 eV, 26% of their mean size (0.06 eV without RPBE)", "signs": "agree"}, "in_rev-vdW-DF2": {"bonded": "O to 3 Mo", "bonded_on_the_clean_face": "O to 3 Mo", "bonds_to_the_slab_Å": {"O1–Mo(s)": [2.14, 2.21, 2.21]}, "own_bonds_Å": {"O1–H2": 0.98}, "bader_charge_e": -0.62, "bader_charges_e": {"O1": -1.2, "H2": 0.58}, "work_function_eV": {"the_layer_alone": 4.38, "with_it": 4.21}, "wavenumbers_cm-1": "259 259 425 563 618 3599", "to_the_nearest_spectators_Å": ["O1–Br(l) 3.57", "O1–Br(l) 3.57", "O1–Br(l) 4.22"], "structure_Å": "O1 0.00 0.00 1.31; H2 -0.07 0.05 2.28; Mo(s) 1.55 0.85 -0.03; Mo(s) -0.28 -1.74 -0.03; Mo(s) -1.24 0.88 -0.20; Br(l) 3.15 1.50 2.06; Br(l) -0.37 -3.47 2.06; Br(l) -0.40 4.14 2.02"}, "run_times": ["a search for a fragment's layers with the learned potential PET-MAD (78 atoms): 1,186 s on 16 vCPUs (AMD EPYC).", "anneals by molecular dynamics, and relaxations with a learned potential, and not DFT (71 atoms): 87 s on one shared H100.", "relaxations with a learned potential, and not DFT, 2 runs (71 to 73 atoms): 1 to 2 s each on one shared H100.", "rev-vdW-DF2 relaxation of a slab in our DFT code, 10 runs (71 to 73 atoms): 37 to 125 s each on 16 vCPUs (AMD EPYC, Intel Xeon).", "rev-vdW-DF2 single point on a slab in our DFT code, with a search for lower electronic states, 3 runs (71 to 73 atoms): 21 to 562 s each on 16 vCPUs (AMD EPYC, Intel Xeon).", "a search for a fragment's poses with the learned potential PET-MAD (66 atoms): 62 s on 16 vCPUs (AMD EPYC).", "a search for a fragment's poses among spectators with the learned potential PET-MAD (73 atoms): 320 s on 16 vCPUs (Intel Xeon).", "r²SCAN+rVV10 single point on a slab in our DFT code, with a search for lower electronic states, 2 runs (71 to 73 atoms): 138 to 268 s each on 16 vCPUs (AMD EPYC, Intel Xeon).", "optB88-vdW single point on a slab in our DFT code, with a search for lower electronic states, 2 runs (71 to 73 atoms): 43 to 62 s each on 16 vCPUs (AMD EPYC).", "RPBE single point on a slab in our DFT code, with a search for lower electronic states, 2 runs (71 to 73 atoms): 32 to 79 s each on 16 vCPUs (AMD EPYC).", "rev-vdW-DF2 force constants of an adsorbate by finite differences in our DFT code (73 atoms): 229 s on 16 vCPUs (Intel Xeon)."]}